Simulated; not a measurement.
{"formula": "TiMnCu4Ga2", "space_group": "P4/mmm", "property": "magnetic ground state among collinear orders", "method": {"name": "r²SCAN", "program": "dft", "known_error": "On metals of V to Ni other than oxides and halides in our tests, it told rightly whether a magnet has a net moment or is an antiferromagnet in 82 of 96, made strong magnets' net moments 14% too large on average, and gave moments to 13 of 22 that have no magnetic order. Its competing phases and elements may have used any of our builds. Put on one zero, their energies agreed within 0.13 meV per atom in nine of ten, but about one magnetic run in fifty ended in another state."}, "notes": ["The moments are spins alone, and a site's is that within a sphere whose radius is about 0.4 of its atom's shortest bond.", "The polarisation is averaged over about 0.1 eV.", "Moments that are too large can reverse the polarisation's sign, as they do in iron.", "In our tests r²SCAN made most magnetic metals' net moments too large, a few by over half. A weak moment can be several times too large, and even a large one may not be real."], "caution": "Some of these results are doubtful; see the notes after them.", "structure": {"cell": {"a": 4.235, "c": 5.859}, "sites": [["Ti", "1a", 0, 0, 0], ["Mn", "1d", 0.5, 0.5, 0.5], ["Cu", "4i", 0, 0.5, 0.2513], ["Ga", "1b", 0, 0, 0.5], ["Ga", "1c", 0.5, 0.5, 0]], "relaxed_in": "r²SCAN", "starting_structure": "a calculated one from the Open Quantum Materials Database"}, "values": {"magnetic_order": "ferromagnetic", "kind_of_order_is_decided_in_this_method": true, "net_moment_μB_per_formula_unit": 4.08, "magnetisation_T": 0.45, "site_moments_μB": {"Ti": 0.11, "Mn": 3.85}, "spin_polarisation_at_fermi_level_percent": 25, "list_of_orders": [{"order": "parallel spins", "energy_meV_per_magnetic_atom": 0}, {"order": "spins opposed in none of the Mn–Mn pairs at 4.22 Å and half at 5.90 Å", "energy_meV_per_magnetic_atom": 11.7}, {"order": "spins opposed in none of the Mn–Mn pairs at 4.22 Å and all at 5.90 Å", "energy_meV_per_magnetic_atom": 45}, {"order": "spins opposed in all of the Mn–Mn pairs at 4.22 Å and none at 5.90 Å", "energy_meV_per_magnetic_atom": 70}]}, "ground_state": {"method": "r²SCAN", "program": "dft", "energy_above_hull_meV_per_atom": 43}, "notes_on_the_results": {"notes": ["By their coarse meshes of k-points, the list's energies can be several meV off.", "This is the lowest state found from seven collinear starts. The list's distances and energies, per Mn, are from rougher runs with fewer k-points, on the structure relaxed from parallel spins. With the two compared states relaxed and with the full k-points, the best other state lies 16.2 meV per Mn higher. The best other state turns over less often than the simplest orders do, as with two layers up and two down, or unevenly, as with one spin in four. Against parallel spins, the lowest of the simplest lies at +51 meV per Mn with the full k-points. The list leaves out further states, from +75 up."]}}